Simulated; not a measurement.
{"material": "amorphous Hf₈₆Mg₁₄ oxide", "family": "amorphous high-κ oxides", "design": {"base": "Hf", "second": "Mg", "second_percent": 14, "third": null, "third_percent": 0, "fourth": null, "fourth_percent": 0, "nitrogen": 0}, "nominal_atomic_percent": {"Hf": 30.07, "Mg": 4.9, "O": 65.03}, "method": "One cell of this glass, which learned potentials quenched from the melt and DFT then relaxed. One cell's values scatter about the glass's. Springs kept the hot anions from pairing. So fast a quench leaves more disorder than a real glass has, and the composition may really crystallise or unmix. VASP then calculated the cells in r²SCAN+rVV10 at one k-point, without spin. A cell counts as relaxed if no force is over 0.15 eV/Å. A learned potential proposes how the ions follow a strain or a field, and directions in which it slides are pinned. That can leave one cell's modulus a fifth too high. The moduli are Voigt's averages, an upper bound. Neighbours are counted within 1.32 times the cation's usual distance to its three nearest anions, and their means are over the cations. The mean bond length averages each kind of bond's median. The formation energy is from the elements' crystals and molecules, whose runs had their own cutoff and k-meshes, with no correction. The electrons' responses are plain r²SCAN's. The spectrum is of independent electrons on a finer mesh, with the empty bands raised by HSE06's shift. Tauc's line is fitted where α is 30,000 to 200,000 per cm, and no gap is given where it ends well below the cells' lowest transitions. The index is at 633 nm, from ε∞ in a finite field, with that spectrum's dispersion.", "check_against_measurements": {"summary": "Against measurements on dense films and bulk glasses of oxides and oxynitrides, this method's mean error, and its root-mean-square error in a change, were: density 1% low and 5% (45 cases); Young's modulus 18% low and 21% (29 cases); index 1% high and 3% (34 cases); dielectric constant κ 3% low and 37% (76 cases); Tauc gap 13% low and 23% (31 cases, and 1 with no value). Over amorphous materials of all sorts, they were 1% high and 2% for 50 bond lengths, and 1% high and 13% for 53 coordination numbers. No formation energy or thermal conductivity was compared.", "properties": {"density": {"bar": "met", "least_change_taken_as_resolved": "12%"}, "Young's modulus": {"bar": "missed, with an error in a change of 21% (23% among films), against a bar of 11% and 64% for predicting no change", "least_change_taken_as_resolved": "26%"}, "refractive index": {"bar": "missed, with an error in a change of 4.1% among films, against a bar of 3.5% and 19% for predicting no change", "least_change_taken_as_resolved": "7%"}, "dielectric constant κ": {"bar": "missed, with an error in a change of 37% (45% among films), against a bar of 15% and 90% for predicting no change", "least_change_taken_as_resolved": "57%"}, "Tauc gap": {"bar": "missed, with an error in a change of 23%, against a bar of 9% and 39% for predicting no change", "least_change_taken_as_resolved": "26%"}, "mean bond length": {"bar": "missed, with an error in a change of 2.7% among films, against a bar of 2% and 22% for predicting no change", "least_change_taken_as_resolved": "4%"}, "mean coordination number": {"bar": "missed, with an error in a change of 13% (15% among films), against a bar of 10% and 69% for predicting no change", "least_change_taken_as_resolved": "17%"}}}, "atoms_in_the_cell": {"Hf": 30, "Mg": 5, "O": 65}, "density_g_per_cm3": 9.114, "youngs_modulus_gpa": 154.952, "mean_coordination": 6.229, "mean_bond_length_angstrom": 2.104, "formation_energy_ev_per_atom": -3.642, "static_dielectric_constant": 19.423, "refractive_index": 2.079, "tauc_gap_ev": 5.446, "bulk_modulus_gpa": 137.868, "shear_modulus_gpa": 59.021, "electronic_dielectric_constant": 4.2, "hse06_gap_between_levels_at_gamma_ev": 5.063, "failures": [], "structure_from_the_learned_potential": {"cubic_cell_side_angstrom": 10.607, "positions_angstrom": {"Hf": [[3.728, 3.546, 8.354], [9.741, 1.441, 6.75], [8.302, 6.461, 2.619], [7.461, 3.262, 1.065], [7.345, 0.768, 4.947], [9.512, 9.277, 3.758], [9.93, 9.542, 9.154], [3.339, 6.193, 10.307], [9.586, 6.025, 9.809], [4.989, 0.753, 10.105], [0.416, 0.926, 1.663], [4.472, 5.68, 2.817], [1.288, 4.299, 0.922], [3.218, 9.394, 3.311], [6.95, 4.091, 4.588], [7.14, 9.284, 7.706], [6.281, 5.956, 7.643], [10.098, 3.823, 4.207], [1.385, 9.31, 5.966], [2.556, 8.988, 8.967], [0.866, 4.257, 7.262], [9.33, 6.684, 6.525], [6.43, 7.725, 0.227], [3.215, 3.667, 5.083], [4.217, 0.261, 6.814], [4.693, 1.958, 2.466], [7.745, 10.425, 1.148], [1.137, 6.623, 3.995], [0.969, 8.346, 1.099], [6.114, 7.809, 4.797]], "Mg": [[9.601, 2.576, 9.763], [1.541, 1.256, 9.321], [7.011, 2.743, 8.024], [3.264, 6.811, 6.635], [1.551, 1.255, 4.538]], "O": [[10.171, 7.386, 2.712], [1.044, 9.988, 10.216], [0.17, 2.046, 3.236], [0.882, 8.888, 7.906], [0.985, 2.283, 0.318], [0.08, 5.999, 8.027], [9.138, 10.475, 5.39], [0.314, 5.405, 5.544], [4.703, 0.022, 2.89], [0.514, 4.848, 2.803], [8.636, 2.557, 5.112], [7.727, 3.258, 9.751], [9.897, 9.815, 1.709], [3.304, 9.111, 7.061], [9.758, 3.276, 7.618], [5.695, 3.844, 1.87], [1.116, 6.278, 0.288], [7.903, 6.036, 0.617], [2.866, 8.198, 0.176], [4.0, 2.286, 6.491], [3.13, 4.973, 1.505], [8.233, 5.893, 8.266], [2.811, 5.421, 4.085], [8.376, 4.179, 2.776], [5.097, 6.655, 6.115], [10.131, 0.943, 8.714], [9.924, 7.93, 10.382], [4.945, 4.3, 4.351], [2.138, 7.677, 2.587], [3.25, 0.367, 8.856], [5.556, 10.388, 8.262], [2.981, 7.059, 8.532], [4.609, 7.794, 3.46], [4.995, 6.618, 0.927], [7.863, 10.553, 3.199], [1.861, 2.728, 8.122], [6.272, 2.173, 4.044], [8.99, 1.559, 0.941], [1.095, 3.111, 5.426], [6.283, 7.765, 8.827], [5.802, 9.649, 0.393], [10.028, 4.302, 0.047], [5.262, 2.366, 8.918], [2.492, 4.412, 9.752], [10.423, 7.952, 5.316], [8.609, 5.372, 4.963], [7.989, 9.917, 9.666], [6.05, 9.837, 5.736], [6.421, 1.451, 1.025], [3.084, 10.483, 5.054], [8.004, 7.947, 4.099], [3.046, 2.334, 3.586], [7.68, 8.326, 1.642], [2.376, 7.735, 5.16], [2.913, 4.785, 6.844], [7.674, 1.016, 7.108], [6.493, 6.028, 3.546], [4.874, 5.233, 8.918], [7.324, 7.481, 6.487], [0.913, 0.645, 6.376], [9.068, 8.611, 7.634], [0.834, 9.916, 4.042], [3.776, 1.682, 0.712], [6.6, 4.164, 6.637], [2.005, 10.25, 1.902]]}}, "structure_relaxed_by_dft": {"cubic_cell_side_angstrom": 10.589, "positions_angstrom": {"Hf": [[3.72, 3.52, 8.34], [9.74, 1.458, 6.738], [8.293, 6.455, 2.65], [7.469, 3.277, 1.05], [7.343, 0.776, 4.941], [9.502, 9.272, 3.753], [9.911, 9.51, 9.126], [3.33, 6.169, 10.274], [9.562, 6.003, 9.812], [4.997, 0.754, 10.099], [0.408, 0.922, 1.652], [4.455, 5.683, 2.808], [1.275, 4.282, 0.92], [3.197, 9.378, 3.304], [6.938, 4.086, 4.558], [7.116, 9.258, 7.703], [6.259, 5.943, 7.635], [10.086, 3.821, 4.206], [1.385, 9.293, 5.966], [2.558, 8.971, 8.957], [0.885, 4.271, 7.287], [9.317, 6.688, 6.522], [6.431, 7.693, 0.237], [3.202, 3.661, 5.07], [4.211, 0.263, 6.81], [4.686, 1.979, 2.459], [7.722, 10.397, 1.157], [1.133, 6.614, 3.993], [0.952, 8.324, 1.102], [6.104, 7.804, 4.792]], "Mg": [[9.581, 2.566, 9.74], [1.526, 1.238, 9.298], [6.999, 2.736, 7.989], [3.256, 6.799, 6.608], [1.549, 1.255, 4.54]], "O": [[10.155, 7.379, 2.712], [1.036, 9.966, 10.189], [0.164, 2.041, 3.232], [0.882, 8.849, 7.896], [0.977, 2.278, 0.306], [0.08, 6.004, 8.034], [9.157, 10.493, 5.363], [0.318, 5.402, 5.563], [4.681, 0.039, 2.878], [0.516, 4.85, 2.807], [8.622, 2.571, 5.115], [7.709, 3.253, 9.711], [9.875, 9.793, 1.706], [3.295, 9.099, 7.05], [9.757, 3.288, 7.633], [5.705, 3.859, 1.855], [1.078, 6.255, 0.288], [7.882, 6.013, 0.628], [2.842, 8.155, 0.175], [4.014, 2.294, 6.477], [3.116, 4.956, 1.493], [8.214, 5.901, 8.263], [2.808, 5.415, 4.089], [8.368, 4.162, 2.776], [5.083, 6.637, 6.105], [10.103, 0.932, 8.696], [9.884, 7.915, 10.365], [4.929, 4.258, 4.307], [2.136, 7.647, 2.579], [3.25, 0.364, 8.842], [5.551, 10.369, 8.264], [2.99, 7.046, 8.504], [4.604, 7.792, 3.454], [4.979, 6.606, 0.925], [7.851, 10.528, 3.198], [1.871, 2.692, 8.1], [6.293, 2.172, 3.998], [8.977, 1.541, 0.933], [1.084, 3.102, 5.44], [6.253, 7.742, 8.819], [5.798, 9.619, 0.398], [9.971, 4.276, 0.091], [5.263, 2.351, 8.893], [2.423, 4.421, 9.694], [10.42, 7.946, 5.306], [8.617, 5.395, 4.9], [7.97, 9.884, 9.649], [6.043, 9.817, 5.734], [6.413, 1.454, 1.023], [3.089, 10.477, 5.05], [8.003, 7.944, 4.12], [3.021, 2.327, 3.576], [7.667, 8.301, 1.67], [2.393, 7.742, 5.129], [2.916, 4.776, 6.835], [7.672, 1.012, 7.087], [6.474, 6.024, 3.553], [4.855, 5.205, 8.918], [7.307, 7.444, 6.479], [0.928, 0.637, 6.385], [9.053, 8.614, 7.579], [0.857, 9.904, 4.027], [3.771, 1.714, 0.7], [6.599, 4.173, 6.609], [1.991, 10.208, 1.874]]}}, "run_times": ["melt and quench on the learned potential PET-MAD-S 1.6 (with VASP's single points, to correct its pressure), 6 runs (100 atoms): 4,828 to 10,140 s each on 4 vCPUs (AMD EPYC).", "r²SCAN+rVV10 relaxation in VASP, 6 runs (100 atoms): 298 to 549 s each on 16 vCPUs (AMD EPYC, Intel Xeon).", "r²SCAN response to a field in VASP, 4 runs (100 atoms): 741 to 1,797 s each on 16 vCPUs (AMD EPYC, Intel Xeon).", "r²SCAN+rVV10 force constants in VASP, 4 runs (100 atoms): 545 to 769 s each on 16 vCPUs (AMD EPYC, Intel Xeon).", "r²SCAN+rVV10 elastic constants in VASP, 6 runs (100 atoms): 871 to 1,146 s each on 16 vCPUs (AMD EPYC, Intel Xeon).", "HSE06 levels in VASP, 4 runs (100 atoms): 164 to 418 s each on 16 vCPUs (AMD EPYC, Intel Xeon).", "r²SCAN optical spectrum in VASP, 4 runs (100 atoms): 680 to 779 s each on 16 vCPUs (AMD EPYC)."]}